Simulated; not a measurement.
{"formula": "NaBrF4", "space_group": "I4/mcm", "property": "refractive index and optical absorption", "method": {"name": "r²SCAN by independent particles, moved to HSE06's gap, without excitons, local fields, phonons or spin–orbit coupling", "program": "dft", "known_error": "In our tests on 54 crystals with direct gaps over 1.2 eV, it missed the refractive index measured below the gap by 3% on average, while Abbe numbers were about a quarter too high, and absorption near the edge was often only half the measured."}, "notes": ["Local fields, which are strong in a molecule or a molecular ion, would lower the index most along its bonds, and can halve the birefringence.", "The onsets rest on HSE06's gap, which is too narrow in such halides, and leave out excitons, which lower a real edge and so take back part of that error. In our tests on five, that gap lay from 1.5 eV under the measured edge of absorption to 0.3 above it.", "Coordinates of k are in the reciprocal axes of the conventional cell.", "The remaining notes are on the crystal's structure and ground state.", "The gap of a halide in r²SCAN is typically 25 to 35% too narrow, by our tests."], "caution": "Some of these results are doubtful; see the notes after them.", "values": {"refractive_index_at_long_wavelengths": 1.67, "electronic_permittivity": 2.79, "refractive_index_at_589_nm": 1.7, "refractive_index_at_589_nm_by_polarisation": {"across c": 1.62, "along c": 1.85}, "birefringence_at_long_wavelengths": 0.207, "birefringence_at_589_nm": 0.222, "abbe_number": 32, "onset_of_direct_absorption_at_1_per_μm_eV": 6.11, "onset_above_band_gap_eV": 1.25, "onset_of_direct_absorption_at_10_per_μm_eV": 6.33, "direct_absorption_at_589_nm_per_μm": 0, "efficiency_of_an_ideal_solar_cell_0.5_μm_thick_by_direct_absorption_percent": 0.0}, "structure": {"cell": {"a": 5.735, "c": 10.331}, "sites": [["Na", "4a", 0, 0, 0.25], ["Br", "4d", 0, 0.5, 0], ["F", "16l", 0.1656, 0.6656, 0.1326]], "relaxed_in": "r²SCAN", "starting_structure": "a calculated one from the Materials Project"}, "ground_state": {"method": "r²SCAN", "program": "dft", "energy_above_hull_meV_per_atom": 0, "magnetic_order": "none"}, "notes_on_the_results": {"notes": ["Every transition is moved up by 1.30 eV, which makes the least direct gap 4.85 eV, as in HSE06. That is also its band gap.", "The transition across r²SCAN's least direct gap, at the zone-boundary point k = (0, 0, 1), is forbidden or nearly so: its Kane energy 2|p|²/m is under 0.01 eV. The first transition at that point whose mean Kane energy is 1 eV or more lies 1.25 eV higher.", "Direct absorption that is under 1 per μm, but can still matter in a thick piece, begins at the least direct gap of 4.85 eV.", "Some polarisation reaches 1 per μm at 5.33 eV, but from 5.37 to 6.08 eV none does, and only at 6.31 eV do they all. By axis, it is first reached at 6.31 eV across c and 5.33 eV along c. In between, the strongest absorption falls back to 0.13 per μm, at 6.03 eV.", "Up to 12 eV, the mean ε₂, smoothed by 0.1 eV, has peaks of 7.7 at 6.7 eV and 4.2 at 9.0 eV.", "A weaker band lies below the main absorption, and the onset at 1 per μm may be either's."]}, "run_times": {"this_property": ["HSE06 single point with band energies (12 atoms, 32 k-points, bands at 2 k-points): 12 s on 16 vCPUs (Intel Xeon).", "r²SCAN single point with independent-particle optics (12 atoms, 5×5×5 k-mesh, 81 bands, k·p interpolation between the k-points): 19 s on 4 vCPUs (Intel Xeon).", "r²SCAN single point with independent-particle optics (12 atoms, 5×5×5 k-mesh, 1 k-point for the optics, 22 empty bands): 5 s on 4 vCPUs (AMD EPYC).", "Together these used 4.8 vCPU-minutes."]}}